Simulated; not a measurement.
{"formula": "C14H8Cu2N6O", "space_group": "C2/c", "property": "relaxed structure and formation energy", "method": {"name": "r²SCAN+rVV10", "program": "dft", "known_error": "On molecular and organic crystals with hydrogen in our tests, none with a Hubbard U, it put 14 formation energies 0.1 eV per atom below their measured enthalpies, and made volumes 5% too small, on average. Its competing phases and elements may have used any of our builds. Put on one zero, their energies agreed within 0.13 meV per atom in nine of ten, but about one magnetic run in fifty ended in another state."}, "notes": ["The hull is built from a list of measured and predicted phases of these elements, in the same method. Most of those were relaxed by a learned potential and then loosely by DFT, which in a few left the potential's cell as it was.", "In our tests the cohesive energies of 22 transition metals missed by 0.4 eV per atom on average, and a compound carries its elements' errors in proportion.", "The formation energy leaves out zero-point energy, which matters with so much hydrogen.", "An organic compound can lie far above the hull and still keep, since its bonds change only over high barriers.", "The groups are judged by their atoms' distances, and leave out bonds to metals.", "A label such as C1 counts that element's sites, in the structure's order.", "The formation energy is relative to fcc Cu, graphite, O₂ molecules, N₂ molecules and H₂ molecules.", "Our list of phases has no other structure of this formula, so none was compared.", "r²SCAN+rVV10 puts Cu's and Ag's filled d levels too high, so such a compound's gap is typically 0.6 to 1.1 eV too narrow, and can close."], "structure": {"cell": {"a": 9.617, "b": 15.542, "c": 9.269, "beta": 108.59}, "sites": [["Cu", "8f", 0.2116, 0.0508, 0.1653], ["C", "8f", 0.0065, 0.2029, 0.4224], ["C", "8f", 0.0482, 0.289, 0.4387], ["C", "8f", 0.0583, 0.3527, 0.1047], ["C", "8f", 0.1155, 0.2908, 0.7831], ["C", "8f", 0.2055, 0.004, 0.4858], ["C", "8f", 0.2043, 0.3282, 0.1619], ["C", "8f", 0.2361, 0.2408, 0.1701], ["O", "4e", 0, 0.7636, 0.25], ["N", "8f", 0.0754, 0.3713, 0.7713], ["N", "8f", 0.1337, 0.1781, 0.1306], ["N", "8f", 0.2067, 0.026, 0.3654], ["H", "8f", 0.0287, 0.4203, 0.0939], ["H", "8f", 0.0862, 0.1511, 0.4526], ["H", "8f", 0.163, 0.3066, 0.4843], ["H", "8f", 0.209, 0.1244, 0.8036]], "relaxed_in": "r²SCAN+rVV10", "before_relaxation": {"source": "a measured one from the Crystallography Open Database", "space_group": "C2/c", "cell": {"a": 9.763, "b": 15.902, "c": 9.503, "beta": 109.73}, "sites": [["Cu", "8f", 0.2117, 0.0413, 0.1707], ["C", "8f", 0.0015, 0.2015, 0.4215], ["C", "8f", 0.0408, 0.2848, 0.4358], ["C", "8f", 0.0654, 0.3449, 0.1064], ["C", "8f", 0.1148, 0.2972, 0.7844], ["C", "8f", 0.205, 0.0039, 0.4844], ["C", "8f", 0.2088, 0.3196, 0.1606], ["C", "8f", 0.2382, 0.2356, 0.1684], ["O", "4e", 0, 0.7559, 0.25], ["N", "8f", 0.0762, 0.3752, 0.7726], ["N", "8f", 0.1352, 0.1748, 0.1296], ["N", "8f", 0.2056, 0.0206, 0.3682], ["H", "8f", 0.0414, 0.4017, 0.0987], ["H", "8f", 0.0752, 0.1615, 0.4494], ["H", "8f", 0.1383, 0.3002, 0.4738], ["H", "8f", 0.2164, 0.1412, 0.8089]]}}, "values": {"formation_energy_eV_per_atom": 0.07, "energy_above_hull_meV_per_atom": 292, "cohesive_energy_eV_per_atom": 5.3, "band_gap_eV": 0.8, "gap_is_direct": false, "least_direct_gap_eV": 0.91, "density_g_per_cm3": 2.04, "volume_Å3_per_atom": 10.59, "magnetic_order": "none", "covalent_groups_of_non_metals_per_formula_unit": {"C12H8N4O": 1, "CN": 2}, "dimensions_of_bonding": 1, "is_polar": false, "nearest_neighbours_Å": {"C–H": 1.08, "C–N": 1.17, "C–O": 1.35, "Cu–C": 1.85}, "neighbours": {"Cu": "1 C at 1.85 Å and 3 N (1 at 1.91, 1 at 2.10 and 1 at 2.29 Å) [CuCN₃, with angles of 78 to 141°]", "C1": "1 H at 1.08 Å, 1 N at 1.34 Å and 1 C at 1.39 Å (N–C–C 123°)", "C2, C3 and C6": "1 H at 1.08 Å and 2 C at 1.39 Å (C–C–C 118 to 120°)", "C4": "1 N at 1.30 Å, 1 O at 1.35 Å and 1 C at 1.44 Å", "C5": "1 N at 1.17 Å and 1 Cu at 1.85 Å (N–C–Cu 169°)", "C7": "1 N at 1.35 Å and 2 C at 1.39 and 1.44 Å", "O": "2 C at 1.35 Å (103° apart)", "N1": "1 C at 1.30 Å, 1 N at 1.38 Å (C–N–N 106°) and 1 Cu at 2.29 Å", "N2": "2 C at 1.34 and 1.35 Å (117° apart) and 1 Cu at 2.10 Å", "N3": "1 C at 1.17 Å and 1 Cu at 1.91 Å (C–N–Cu 175°)", "H1, H2, H3 and H4": "1 C at 1.08 Å"}, "lowest_mixture_of_other_formulas": [{"formula": "C3H6N6", "space_group": "P2_1/c", "share_of_atoms": 0.403, "formation_energy_eV_per_atom": -0.23}, {"formula": "C", "share_of_atoms": 0.355}, {"formula": "NH4CH2O2N", "space_group": "Ibam", "share_of_atoms": 0.177, "formation_energy_eV_per_atom": -0.731, "structure_is_from": "the Materials Project"}, {"formula": "Cu", "share_of_atoms": 0.065}], "energy_above_that_mixture_meV_per_atom": 292}, "measured": ["Measured at an unlisted temperature: a = 9.763 Å, b = 15.902 Å, c = 9.503 Å and β = 109.73° (Cui et al., CrystEngComm, 2012; COD 7207391). The relaxed volume is 5.4% smaller. In the measured cell, the relaxed fractional coordinates put every atom but H within 0.16 Å of its measured place, and every H within 0.32 Å. A measured place of H is often rough, above all where it was found with X-rays, which hardly see H and put it too near the atom that it is bonded to. One C atom's nearest N in the measured crystal lies at 1.14 Å, and in the relaxed one those two lie 1.17 Å apart. Either the calculation or the measurement may be at fault, since published coordinates are often much less sure than the cell."], "notes_on_the_results": {"notes": ["DFT reaches this structure both by itself and after a learned potential has taken the relaxation's first steps. No distortion of lower symmetry was looked for, except any that an order of spins or orbitals brings, so the crystal may be unstable against one.", "Its volume ends 5% smaller than in the measured structure from which it began. The calculation leaves out thermal and zero-point expansion.", "The strongest bonds, judged by their lengths, form chains, and the shortest contact between those is H–H at 2.38 Å. Between atoms other than H it is C–C at 3.05 Å.", "No moments survive from a start with parallel spins.", "The band gap is indirect, from a point near k = (0.26, 0.05, −0.42) to the zone-boundary point k = (0, 1, 0). The least direct gap lies at a point near k = (0.32, 0.03, −0.39). Here k is in the reciprocal axes of the conventional cell."]}, "run_times": {"relaxation_and_ground_state": ["The learned potential PET-MAD, first guess at the structure, which DFT may not use (62 atoms): 21 s on 4 vCPUs (Intel Xeon).", "r²SCAN+rVV10 single point, 4 runs (62 atoms): from 17 s (18 k-points, spin-polarised) to 18 s (4×4×4 k-mesh) on 16 vCPUs (AMD EPYC), summing to 69 s.", "r²SCAN+rVV10 relaxation, 4 runs (62 atoms): from 15 s (18 k-points, 5 steps) to 55 s (3×3×3 k-mesh, 15 steps) on 16 vCPUs (AMD EPYC), summing to 2.0 min.", "r²SCAN+rVV10 single point with band energies, 3 runs (62 atoms, 32 k-points): from 20 s (bands at 27 k-points) to 38 s (bands at 78 k-points) on 16 vCPUs (AMD EPYC), summing to 84 s.", "Together these used 75 vCPU-minutes."]}}